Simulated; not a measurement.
{"material": "PbHf₀.₂₅Sn₀.₇₅O₃/BaTi₀.₂₅Ge₀.₇₅O₃ on GdScO₃(001)", "family": "junctions of perovskite oxides", "design": {"substrate": "GdScO3", "face": "001", "first": "PbHf0.25Sn0.75O3", "second": "BaTi0.25Ge0.75O3"}, "junction": "PbHf₀.₂₅Sn₀.₇₅O₃/BaTi₀.₂₅Ge₀.₇₅O₃ on GdScO₃(001)", "structure": "perovskite", "substrate": "GdScO₃", "face": "(001)", "method": {"program": "dft", "version": "0.2.0 for most permittivities and relaxations of superlattices", "settings": "PAW at 520 eV. Each layer is relaxed in r²SCAN as a strained bulk crystal. Its band edges are those of a dielectric-dependent hybrid, which is PBE0 with its share of exact exchange set once to the inverse of the layer's electronic permittivity in r²SCAN. r²SCAN adds the shifts from a finer k-mesh and from spin–orbit coupling. The potentials at the atoms of an r²SCAN superlattice line up the two layers, whose middles are held while the interfaces relax, and the barriers are the mean of its two interfaces'."}, "check_against_measurements": {"summary": "The barrier for holes was compared with five measured junctions (Schafranek et al., 2011; Treske et al., 2015; Baniecki et al., 2017; Kim et al., 2019; Hoffmann et al., 2026), which are too few for a verdict. Two of the five are photoemission values that their authors think 0.3 and 0.4 eV too small, and two more junctions were left out since laboratories disagree. Its mean error was 0.58 eV in a value, more than the measured values' mean size of 0.34 eV, and 0.43 eV in a change between two junctions, which beats predicting no change (0.73 eV) only through one of the five. Two barriers calculated as 1.1 eV were measured as 0.16 and 0.30 eV, and one calculated as −0.54 eV as 0.15 eV. HSE06, which hadn't been chosen beforehand, did better on the same five, with 0.37 eV in a value and 0.16 eV in a change. The barrier for electrons did worse than predicting no change, with a mean error of 1.2 eV on six junctions, whose values were derived from valence offsets and gaps, or from tunnelling fits that their authors call underestimates (Kim et al., 2017 and 2019; Cho et al., 2021). Alloys and the gaps are unchecked.", "properties": {"barrier for holes": {"bar": "missed, with too few cases, an error in a change of 0.43 eV, against a bar of 0.35 and 0.73 for predicting no change, and an error in a value of 0.58 eV, against a bar of 0.17", "least_change_taken_as_resolved": "0.75 eV"}}, "failed": {"barrier for electrons": "an error in a change of 0.83 eV, against a bar of 0.13 and 0.27 for predicting no change"}}, "warnings": "An alloy is one small ordered cell, the interfaces are undoped, and the atoms don't vibrate. Whether a layer could be grown, or would relax its strain, separate or take another structure, is untested. Each bulk layer keeps a centre of inversion, so a ferroelectric is calculated unpolarised. The superlattice's free planes can polarise. In five junctions with a titanate, barring their moves in the plane changed the r²SCAN line-up by up to 0.05 eV. Relaxed in the DFT code's r²SCAN, eleven alloys' lattice constants lay from 0.1% below to 0.8% above the interpolated ones, so an alloy's strains can be out by that much. Two B cations in equal amounts are in rock-salt order, whose gap may be far from a random alloy's. The layers share an AO plane at one interface and a BO₂ plane at the other, and the barriers are the mean of the two. Those planes leave no charge even where the cations' valences differ, so any electron gas is left out.", "definitions": "The barrier for electrons is the second layer's conduction edge less the first's, and that for holes is the first's valence edge less the second's. Of the four methods, the last is the result, and the only one that the check against measurements speaks of. The substrate only sets the lattice in the plane. Strain is positive under tension, against a lattice that in an alloy is interpolated linearly between calculated ones.", "barriers_from_the_first_layer_into_the_second_eV": {"r²SCAN": {"electrons": -1.095, "holes": 0.199}, "HSE06": {"electrons": -1.002, "holes": 0.544}, "dielectric-dependent hybrid": {"electrons": -0.999, "holes": 0.549}, "that hybrid with spin–orbit coupling": {"electrons": -0.656, "holes": 0.536}}, "calculated_alignment": "staggered (type II)", "layers": [{"material": "PbHf₀.₂₅Sn₀.₇₅O₃", "is_an_ordered_model_of_an_alloy": true, "strains_along_the_cell_vectors_in_the_plane_percent": [-2.98, -2.98], "principal_strains_in_the_plane_percent": [-2.98, -2.98], "strain_along_the_growth_percent": 3.2, "mean_bonds_A": {"Hf–O": 2.065, "Sn–O": 2.052}, "mean_B_O_B_angles_degrees": {"in the plane": 155.8, "across the plane": 168.7}, "electronic_permittivity_r2scan": 5.59, "share_of_exact_exchange": 0.179, "orbitals_of_the_edges_r2scan": {"valence": {"O 2p": 0.714, "Pb 6s": 0.267, "Pb 6p": 0.007}, "conduction": {"O 2s": 0.135, "O 2p": 0.055, "Hf 5d": 0.013, "Pb 6p": 0.792}}, "gap_eV": {"r²SCAN": 2.85, "HSE06": 3.432, "dielectric-dependent hybrid": 3.618, "that hybrid with spin–orbit coupling": 3.287}, "structure_before_relaxing_A": {"symbols": ["O", "O", "O", "O", "O", "O", "O", "O", "O", "O", "O", "O", "Hf", "Sn", "Sn", "Sn", "Pb", "Pb", "Pb", "Pb"], "cell": [[5.601, 0.0, 0.0], [0.0, 5.601, 0.0], [0.0, 0.0, 8.313513]], "positions": [[1.260225, 1.540275, -0.207844], [4.060725, 1.260225, 0.207844], [1.540275, 4.340775, -0.207844], [4.340775, 4.060725, 0.207844], [0.280041, 0.0, 2.078378], [2.520459, 2.8005, 2.078378], [1.540275, 1.260225, 4.364601], [4.340775, 1.540275, 3.948912], [1.260225, 4.060725, 4.364601], [4.060725, 4.340775, 3.948912], [-0.280041, 0.0, 6.235135], [3.080541, 2.8005, 6.235135], [0.0, 0.0, 0.0], [2.8005, 2.8005, 0.0], [0.0, 0.0, 4.156757], [2.8005, 2.8005, 4.156757], [2.8005, 0.0, 2.078378], [0.0, 2.8005, 2.078378], [2.8005, 0.0, 6.235135], [0.0, 2.8005, 6.235135]]}, "structure_after_relaxing_A": {"symbols": ["O", "O", "O", "O", "O", "O", "O", "O", "O", "O", "O", "O", "Hf", "Sn", "Sn", "Sn", "Pb", "Pb", "Pb", "Pb"], "cell": [[5.601, 0.0, 0.0], [0.0, 5.601, 0.0], [0.040226, -0.046715, 8.42521]], "positions": [[1.17195, 1.640435, 8.297426], [3.905842, 1.125065, 0.002084], [1.735384, 4.42922, 8.423125], [4.469276, 3.91385, 0.127784], [0.142831, 0.112072, 2.118484], [2.64147, 2.62368, 2.121046], [1.720096, 1.078258, 4.349141], [4.527465, 1.684289, 4.207711], [1.113761, 3.869995, 4.217498], [3.921131, 4.476027, 4.076069], [5.498396, -0.158787, 6.306726], [2.999756, 2.930605, 6.304164], [0.0, 0.0, 0.0], [2.8005, 2.8005, 0.0], [0.020113, -0.023358, 4.212605], [2.820613, 2.777142, 4.212605], [2.766397, 0.048849, 2.101002], [0.065568, 2.754363, 2.130232], [2.874829, -0.095565, 6.324208], [-0.025341, 2.799922, 6.294978]]}}, {"material": "BaTi₀.₂₅Ge₀.₇₅O₃", "is_an_ordered_model_of_an_alloy": true, "strains_along_the_cell_vectors_in_the_plane_percent": [0.59, 0.59], "principal_strains_in_the_plane_percent": [0.59, 0.59], "strain_along_the_growth_percent": -0.66, "mean_bonds_A": {"Ti–O": 2.008, "Ge–O": 1.96}, "mean_B_O_B_angles_degrees": {"in the plane": 180.0, "across the plane": 180.0}, "electronic_permittivity_r2scan": 5.12, "share_of_exact_exchange": 0.195, "orbitals_of_the_edges_r2scan": {"valence": {"O 2p": 1.0}, "conduction": {"O 2s": 0.166, "O 2p": 0.241, "Ti 4s": 0.031, "Ti 3d": 0.017, "Ge 4s": 0.527, "Ba 6s": 0.01}}, "gap_eV": {"r²SCAN": 1.954, "HSE06": 2.973, "dielectric-dependent hybrid": 3.169, "that hybrid with spin–orbit coupling": 3.167}, "structure_before_relaxing_A": {"symbols": ["O", "O", "O", "O", "O", "O", "O", "O", "O", "O", "O", "O", "Ti", "Ge", "Ge", "Ge", "Ba", "Ba", "Ba", "Ba"], "cell": [[5.601, 0.0, 0.0], [0.0, 5.601, 0.0], [0.0, 0.0, 7.846132]], "positions": [[1.260225, 1.540275, -0.196162], [4.060725, 1.260225, 0.196162], [1.540275, 4.340775, -0.196162], [4.340775, 4.060725, 0.196162], [0.280038, 0.0, 1.961533], [2.520462, 2.8005, 1.961533], [1.260225, 1.540275, 4.119228], [4.060725, 1.260225, 3.726904], [1.540275, 4.340775, 4.119228], [4.340775, 4.060725, 3.726904], [-0.280038, 0.0, 5.884599], [3.080538, 2.8005, 5.884599], [0.0, 0.0, 0.0], [2.8005, 2.8005, 0.0], [0.0, 0.0, 3.923066], [2.8005, 2.8005, 3.923066], [2.8005, 0.0, 1.961533], [0.0, 2.8005, 1.961533], [2.8005, 0.0, 5.884599], [0.0, 2.8005, 5.884599]]}, "structure_after_relaxing_A": {"symbols": ["O", "O", "O", "O", "O", "O", "O", "O", "O", "O", "O", "O", "Ti", "Ge", "Ge", "Ge", "Ba", "Ba", "Ba", "Ba"], "cell": [[5.601, 0.0, 0.0], [0.0, 5.601, 0.0], [-1.5e-05, 2.1e-05, 7.822114]], "positions": [[1.4236, 1.423571, 7.822125], [4.177421, 1.423607, -1.6e-05], [1.423563, 4.177414, 7.82213], [4.177384, 4.177449, -1.1e-05], [4e-06, 5.2e-05, 1.997532], [2.800483, 2.800556, 1.980738], [1.401172, 1.401115, 3.91105], [4.200372, 1.400654, 3.911085], [1.400613, 4.200367, 3.911029], [4.199812, 4.199906, 3.911064], [5.600981, -3.1e-05, 5.824582], [2.800501, 2.800465, 5.841376], [-0.0, -0.0, -0.0], [2.8005, 2.8005, -0.0], [-8e-06, 1e-05, 3.911057], [2.800492, 2.80051, 3.911057], [2.800488, -4e-06, 1.97729], [-1.7e-05, 2.800498, 1.977303], [2.800497, 2.5e-05, 5.844824], [1e-06, 2.800522, 5.844811]]}}], "superlattice": {"thicknesses_A": {"BaTi₀.₂₅Ge₀.₇₅O₃": 21.5, "PbHf₀.₂₅Sn₀.₇₅O₃": 27.4}, "atoms_held": [1, 3, 6, 8, 11, 14, 17, 20, 23, 26, 29, 31, 34, 36, 39, 42, 45, 48, 51, 53, 56, 59, 63, 66, 70, 73, 76, 79, 82, 85, 89, 92, 95, 98, 102, 105, 108, 111, 115, 118], "structure_before_relaxing_A": {"symbols": ["O", "O", "O", "O", "O", "O", "O", "O", "O", "O", "O", "O", "O", "O", "O", "O", "O", "O", "O", "O", "O", "O", "O", "O", "O", "O", "O", "O", "O", "O", "O", "O", "O", "Ti", "Ti", "Ti", "Ge", "Ge", "Ge", "Ge", "Ge", "Ge", "Ge", "Ge", "Ba", "Ba", "Ba", "Ba", "Ba", "Ba", "Ba", "Ba", "Ba", "Ba", "Ba", "O", "O", "O", "O", "O", "O", "O", "O", "O", "O", "O", "O", "O", "O", "O", "O", "O", "O", "O", "O", "O", "O", "O", "O", "O", "O", "O", "O", "O", "O", "O", "O", "O", "O", "O", "O", "O", "O", "O", "Hf", "Hf", "Hf", "Sn", "Sn", "Sn", "Sn", "Sn", "Sn", "Sn", "Sn", "Sn", "Sn", "Pb", "Pb", "Pb", "Pb", "Pb", "Pb", "Pb", "Pb", "Pb", "Pb", "Pb", "Pb", "Pb"], "cell": [[5.601, 0.0, 0.0], [0.0, 5.601, 0.0], [0.130693, -0.151766, 48.892746]], "positions": [[1.423615, 1.42355, 1.1e-05], [1.4236, 1.423571, 7.822125], [1.423585, 1.423592, 15.644239], [4.177406, 1.423628, 7.822098], [4.177391, 1.423649, 15.644212], [1.423578, 4.177393, 1.6e-05], [1.423563, 4.177414, 7.82213], [1.423548, 4.177435, 15.644244], [4.177369, 4.17747, 7.822103], [4.177354, 4.177491, 15.644217], [5.601004, 5.2e-05, 1.997532], [5.600989, 7.3e-05, 9.819646], [5.600974, 9.4e-05, 17.64176], [2.800483, 2.800556, 1.980738], [2.800468, 2.800577, 9.802852], [2.800453, 2.800598, 17.624966], [1.401172, 1.401115, 3.91105], [1.401157, 1.401136, 11.733164], [1.401142, 1.401157, 19.555278], [4.200372, 1.400654, 3.911085], [4.200357, 1.400675, 11.733199], [4.200342, 1.400696, 19.555313], [1.400613, 4.200367, 3.911029], [1.400598, 4.200388, 11.733143], [1.400583, 4.200409, 19.555257], [4.199812, 4.199906, 3.911064], [4.199797, 4.199927, 11.733178], [4.199782, 4.199948, 19.555292], [5.600981, -3.1e-05, 5.824582], [5.600966, -1e-05, 13.646696], [2.800501, 2.800465, 5.841376], [2.800486, 2.800486, 13.66349], [2.800471, 2.800507, 21.485604], [0.0, 0.0, -0.0], [5.600985, 2.1e-05, 7.822114], [5.60097, 4.2e-05, 15.644228], [2.800485, 2.800521, 7.822114], [2.80047, 2.800542, 15.644228], [5.600992, 1e-05, 3.911057], [5.600977, 3.1e-05, 11.733171], [5.600962, 5.2e-05, 19.555285], [2.800492, 2.80051, 3.911057], [2.800477, 2.800531, 11.733171], [2.800462, 2.800552, 19.555285], [2.800488, -4e-06, 1.97729], [2.800473, 1.7e-05, 9.799404], [2.800458, 3.8e-05, 17.621518], [5.600983, 2.800498, 1.977303], [5.600968, 2.800519, 9.799417], [5.600953, 2.80054, 17.621531], [2.800497, 2.5e-05, 5.844824], [2.800482, 4.6e-05, 13.666938], [5.601001, 2.800522, 5.844811], [5.600986, 2.800543, 13.666925], [5.600971, 2.800564, 21.489039], [1.141739, 1.675529, 23.489332], [1.181965, 1.628814, 31.914542], [1.222191, 1.582099, 40.339752], [3.915857, 1.113444, 23.6192], [3.956083, 1.066729, 32.04441], [3.996309, 1.020014, 40.46962], [3.905842, 1.125065, 0.002084], [1.705173, 4.464314, 23.615031], [1.745399, 4.417599, 32.040241], [1.785625, 4.370884, 40.465451], [4.479291, 3.902229, 23.7449], [4.519517, 3.855514, 32.17011], [4.559743, 3.808799, 40.59532], [4.469276, 3.91385, 0.127784], [0.152846, 0.100451, 25.7356], [0.193072, 0.053736, 34.16081], [0.233298, 0.007021, 42.58602], [2.651485, 2.612059, 25.738162], [2.691711, 2.565344, 34.163372], [2.731937, 2.518629, 42.588582], [1.730111, 1.066637, 27.966257], [1.770337, 1.019922, 36.391467], [1.810563, 0.973207, 44.816677], [4.53748, 1.672668, 27.824827], [4.577706, 1.625953, 36.250037], [4.617932, 1.579238, 44.675247], [1.123776, 3.858374, 27.834614], [1.164002, 3.811659, 36.259824], [1.204228, 3.764944, 44.685034], [3.931146, 4.464406, 27.693185], [3.971372, 4.417691, 36.118395], [4.011598, 4.370976, 44.543605], [5.468185, 5.477307, 21.498632], [5.508411, 5.430592, 29.923842], [5.548637, 5.383877, 38.349052], [5.588863, 5.337162, 46.774262], [3.009771, 2.918984, 29.92128], [3.049997, 2.872269, 38.34649], [3.090223, 2.825554, 46.7717], [5.611015, -0.011621, 23.617116], [5.651241, -0.058336, 32.042326], [5.691467, -0.105051, 40.467536], [2.810515, 2.788879, 23.617116], [2.850741, 2.742164, 32.042326], [2.890967, 2.695449, 40.467536], [2.8005, 2.8005, 0.0], [5.631128, -0.034979, 27.829721], [5.671354, -0.081694, 36.254931], [5.71158, -0.128409, 44.680141], [2.830628, 2.765521, 27.829721], [2.870854, 2.718806, 36.254931], [2.91108, 2.672091, 44.680141], [2.776412, 0.037228, 25.718118], [2.816638, -0.009487, 34.143328], [2.856864, -0.056202, 42.568538], [0.075583, 2.742742, 25.747348], [0.115809, 2.696027, 34.172558], [0.156035, 2.649312, 42.597768], [2.844618, -0.060471, 21.516114], [2.884844, 5.493814, 29.941324], [2.92507, 5.447099, 38.366534], [2.965296, 5.400384, 46.791744], [5.585674, 2.788301, 29.912094], [5.6259, 2.741586, 38.337304], [5.666126, 2.694871, 46.762514]]}, "structure_after_relaxing_A": {"symbols": ["O", "O", "O", "O", "O", "O", "O", "O", "O", "O", "O", "O", "O", "O", "O", "O", "O", "O", "O", "O", "O", "O", "O", "O", "O", "O", "O", "O", "O", "O", "O", "O", "O", "Ti", "Ti", "Ti", "Ge", "Ge", "Ge", "Ge", "Ge", "Ge", "Ge", "Ge", "Ba", "Ba", "Ba", "Ba", "Ba", "Ba", "Ba", "Ba", "Ba", "Ba", "Ba", "O", "O", "O", "O", "O", "O", "O", "O", "O", "O", "O", "O", "O", "O", "O", "O", "O", "O", "O", "O", "O", "O", "O", "O", "O", "O", "O", "O", "O", "O", "O", "O", "O", "O", "O", "O", "O", "O", "O", "Hf", "Hf", "Hf", "Sn", "Sn", "Sn", "Sn", "Sn", "Sn", "Sn", "Sn", "Sn", "Sn", "Pb", "Pb", "Pb", "Pb", "Pb", "Pb", "Pb", "Pb", "Pb", "Pb", "Pb", "Pb", "Pb"], "cell": [[5.601, 0.0, 0.0], [0.0, 5.601, 0.0], [0.130693, -0.151766, 48.892746]], "positions": [[1.342813, 1.386418, -0.140485], [1.4236, 1.423571, 7.822125], [1.42399, 1.425672, 15.648577], [4.177406, 1.423628, 7.822098], [4.177006, 1.425065, 15.649548], [1.380401, 4.263829, -0.105092], [1.423563, 4.177414, 7.82213], [1.425093, 4.173472, 15.649527], [4.177369, 4.17747, 7.822103], [4.177727, 4.172372, 15.65032], [5.608812, 0.012384, 2.009658], [5.600989, 7.3e-05, 9.819646], [5.604589, -0.001197, 17.639204], [2.784084, 2.794791, 2.026847], [2.800468, 2.800577, 9.802852], [2.800561, 2.796074, 17.638901], [1.401686, 1.404652, 3.919937], [1.401157, 1.401136, 11.733164], [1.421594, 1.371007, 19.575364], [4.194532, 1.407209, 3.911457], [4.200357, 1.400675, 11.733199], [4.201429, 1.383853, 19.569766], [1.400202, 4.198141, 3.913306], [1.400598, 4.200388, 11.733143], [1.406582, 4.208428, 19.569281], [4.193396, 4.19982, 3.905817], [4.199797, 4.199927, 11.733178], [4.18436, 4.223315, 19.559302], [5.598097, 0.000249, 5.827021], [5.600966, -1e-05, 13.646696], [2.800136, 2.802899, 5.853833], [2.800486, 2.800486, 13.66349], [2.814517, 2.804263, 21.422637], [-0.008775, -0.00281, -0.122769], [5.600985, 2.1e-05, 7.822114], [5.602938, -0.000949, 15.648935], [2.800485, 2.800521, 7.822114], [2.801961, 2.79942, 15.637576], [5.601027, 0.003754, 3.89602], [5.600977, 3.1e-05, 11.733171], [5.600205, -0.004651, 19.571174], [2.794758, 2.801287, 3.931824], [2.800477, 2.800531, 11.733171], [2.804157, 2.80144, 19.55765], [2.798128, 0.002935, 1.979653], [2.800473, 1.7e-05, 9.799404], [2.801638, -0.001372, 17.618273], [5.594531, 2.803349, 1.979361], [5.600968, 2.800519, 9.799417], [5.603062, 2.797696, 17.626238], [2.800023, 0.000781, 5.845028], [2.800482, 4.6e-05, 13.666938], [5.598444, 2.802117, 5.845001], [5.600986, 2.800543, 13.666925], [5.603803, 2.795979, 21.48718], [1.178268, 1.638398, 23.597802], [1.181965, 1.628814, 31.914542], [1.226726, 1.578473, 40.352377], [3.964749, 1.164587, 23.578153], [3.956083, 1.066729, 32.04441], [3.999777, 1.018748, 40.47499], [4.216611, 1.359099, -0.0944], [1.649103, 4.407373, 23.580171], [1.745399, 4.417599, 32.040241], [1.787467, 4.367852, 40.469142], [4.433711, 3.943948, 23.698115], [4.519517, 3.855514, 32.17011], [4.562939, 3.805983, 40.594511], [4.24886, 4.224403, -0.045465], [0.113864, 0.066341, 25.72717], [0.193072, 0.053736, 34.16081], [0.229722, -0.008896, 42.590384], [2.690782, 2.639553, 25.740034], [2.691711, 2.565344, 34.163372], [2.749364, 2.526819, 42.588006], [1.734656, 1.061228, 27.926651], [1.770337, 1.019922, 36.391467], [1.835897, 0.949173, 44.801681], [4.544984, 1.682734, 27.826993], [4.577706, 1.625953, 36.250037], [4.637051, 1.585786, 44.681036], [1.114323, 3.853843, 27.83162], [1.164002, 3.811659, 36.259824], [1.197854, 3.749882, 44.693809], [3.911242, 4.486425, 27.704377], [3.971372, 4.417691, 36.118395], [4.00837, 4.379685, 44.587275], [5.596719, 5.585417, 21.445403], [5.514713, 5.437974, 29.920673], [5.548637, 5.383877, 38.349052], [5.632061, 5.407196, 46.789081], [2.999022, 2.915488, 29.917294], [3.049997, 2.872269, 38.34649], [3.05603, 2.771747, 46.739039], [5.609811, -0.012128, 23.6151], [5.651241, -0.058336, 32.042326], [5.69361, -0.10719, 40.467356], [2.81073, 2.789985, 23.61319], [2.850741, 2.742164, 32.042326], [2.894392, 2.693992, 40.463421], [2.790426, 2.803011, -0.083326], [5.626982, -0.034413, 27.822245], [5.671354, -0.081694, 36.254931], [5.720621, -0.133566, 44.686252], [2.831675, 2.770267, 27.82227], [2.870854, 2.718806, 36.254931], [2.914647, 2.667289, 44.668087], [2.779725, 0.044818, 25.690366], [2.816638, -0.009487, 34.143328], [2.863412, -0.063747, 42.570081], [0.075698, 2.752028, 25.724917], [0.115809, 2.696027, 34.172558], [0.156938, 2.648748, 42.594571], [2.798919, 0.001006, 21.355287], [2.88093, 5.496801, 29.924518], [2.92507, 5.447099, 38.366534], [2.9635, 5.407151, 46.805912], [5.587701, 2.787344, 29.905463], [5.6259, 2.741586, 38.337304], [5.671743, 2.648639, 46.798149]]}}, "run_times": ["r²SCAN relaxation of a strained layer in the DFT code, 4 runs (20 atoms): 49 to 149 s each on 16 vCPUs (Intel Xeon).", "r²SCAN bands and permittivity of a strained layer in the DFT code, 2 runs (20 atoms): 99 to 152 s each on 16 vCPUs (Intel Xeon).", "r²SCAN, HSE06, dielectric-dependent hybrid and spin–orbit levels of a strained layer in the DFT code, 2 runs (20 atoms): 316 to 350 s each on 16 vCPUs (Intel Xeon).", "r²SCAN relaxation of the superlattice (120 atoms): 474 s on 16 vCPUs (Intel Xeon)."]}